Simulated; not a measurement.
{"formula": "La2Cu2O5", "space_group": "Pbam", "property": "a calculation that gave no result", "of": {"calculation": "a core-hole calculation", "settings": {"element": "La", "functional": "hse06"}}, "method": {"name": "a core-hole calculation in HSE06, for the crystal as relaxed in r²SCAN", "program": "dft"}, "notes": ["The remaining notes are on the crystal's structure and ground state.", "r²SCAN can choose the wrong magnetic order, or give one to a crystal that really has none."], "caution": "The crystal's structure or ground state is in some doubt; see the notes after the results.", "structure": {"cell": {"a": 5.473, "b": 10.503, "c": 3.883}, "sites": [["La", "4g", 0.193, 0.1382, 0], ["Cu", "4h", 0.2056, 0.3945, 0.5], ["O", "2b", 0, 0, 0.5], ["O", "4g", 0.2139, 0.3964, 0], ["O", "4h", 0.0766, 0.7113, 0.5]], "relaxed_in": "r²SCAN", "starting_structure": "a measured one from the Crystallography Open Database"}, "ground_state": {"method": "r²SCAN", "program": "dft", "energy_above_hull_meV_per_atom": 13, "magnetic_order": "antiferromagnetic"}, "notes_on_the_results": {"notes": ["It was stopped before it finished.", "The remaining notes are on the crystal's structure and ground state.", "Without a U, the gap in r²SCAN of a compound with moments on an open d shell can be several times too narrow."]}, "run_times": {"this_calculation": ["HSE06 single point (36 atoms, 16 k-points, spin-polarised): 78 s on 16 vCPUs (AMD EPYC).", "PBEsol+U DFPT permittivity and Born charges with their ground state (36 atoms, 80 k-points, 320-point k-mesh for the field's response in a reduced basis, spin-polarised): 21 min on 32 vCPUs (Intel Xeon).", "pydefect, image-charge correction: 1 s on 4 vCPUs (Intel Xeon).", "HSE06 ΔSCF core-level binding energy from a ground state and a core-hole run, unfinished (72 atoms, 8 k-points, spin-polarised): 6.0 h on 32 vCPUs (AMD EPYC).", "Together these used 204 vCPU-hours."]}}